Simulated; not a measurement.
{"formula": "Mg3(BO3)2", "space_group": "Pnnm", "property": "point defect", "of": {"defect": "O vacancy", "site": ["O", "8h", 0.2019, 0.7044, 0.3609]}, "method": {"name": "HSE06 supercell at one k-point, with the atoms held where r²SCAN left them after a search in PBEsol, and corrected for its size", "program": "VASP 6.6.1, with our DFT code for the band gap and the permittivities, and pydefect 0.10.1 for the correction", "known_error": "Seven anion vacancies' levels were 0.5 eV from measured ones on average."}, "notes": ["The remaining notes are on the crystal's structure and ground state.", "The gap in r²SCAN is typically 20 to 30% too narrow, by our tests."], "structure": {"cell": {"a": 4.499, "b": 5.39, "c": 8.411}, "sites": [["Mg", "2a", 0, 0, 0], ["Mg", "4f", 0, 0.5, 0.1867], ["B", "4g", 0.4539, 0.2555, 0], ["O", "4g", 0.2508, 0.6793, 0], ["O", "8h", 0.2019, 0.7044, 0.3609]], "relaxed_in": "r²SCAN", "starting_structure": "a measured one from the Crystallography Open Database"}, "values": {"host_band_gap_eV": 7.27, "stable_charges": [2, 0, -1, -2], "transition_levels": [{"charges": "+2/0", "above_valence_band_eV": 3.84, "below_conduction_band_eV": 3.42}, {"charges": "0/-1", "above_valence_band_eV": 6.26, "below_conduction_band_eV": 1.0}, {"charges": "-1/-2", "above_valence_band_eV": 6.36, "below_conduction_band_eV": 0.91}]}, "ground_state": {"method": "r²SCAN", "program": "our DFT code", "energy_above_hull_meV_per_atom": 0, "magnetic_order": "none"}, "notes_on_the_results": {"notes": ["Charges from +2 to −2 were calculated, in a supercell of 88 atoms whose images lie 10.0 Å apart. There, at one mean-value k-point, away from Γ, VASP relaxed ten defect structures with PBEsol, and then, with r²SCAN, the best at each charge that the defect held. A relaxation stops, often at its first step in the second functional, once it is predicted to gain under 4 meV more in the first or 8 meV in the second, and that gain is counted. One that runs out of steps may have up to 50 meV left. The size correction (after Kumagai and Oba) uses a static permittivity of 7.0 to 7.4 by axis. Of two sites it is on the one that is lowest at a charge of +2, by 0.57 eV in PBEsol. Its other charges were started only there, and on another site its levels may differ.", "VASP then ran HSE06 on five of the defect's structures and on the perfect cell, with the atoms held. Those are the states that were stable in r²SCAN or might become so, and the hybrid hasn't tested any other charge. The valence-band top is the perfect cell's highest level, moved by r²SCAN's step from its k-point to the true top, and the gap of 7.3 eV is HSE06's by our DFT code.", "As the Fermi level rises through the gap, the defect's charge goes from +2 to 0, then −1, then −2. (+2/0) lies 3.84 eV above the valence-band top and 3.42 eV below the conduction-band bottom. It takes more than one electron at once (negative U), and there the charge +1 lies 0.20 eV higher. (0/−1) lies 6.26 eV above the valence-band top and 1.00 eV below the conduction-band bottom. (−1/−2) lies 6.36 eV above the valence-band top and 0.91 eV below the conduction-band bottom.", "Counting from the valence-band top, the study from r²SCAN's energies, in the same gap, has (+2/0) at 3.78 eV; (0/−1) at 6.24 eV; (−1/−2) at 6.45 eV.", "At a charge of +2, its nearest B (at first 1.39 Å away) moves about 0.5 Å outwards. At a charge of 0, its nearest B (at first 1.39 Å away) moves about 0.15 Å inwards. At a charge of −1, with one unpaired electron and 51% of the atoms' spin on two B, its nearest B (at first 1.39 Å away) moves about 0.05 Å outwards. At a charge of −2, its nearest B (at first 1.39 Å away) moves by under 0.05 Å on average.", "The charge −1 is stable by only 0.05 eV, which is within this method's error, so it may not be stable at all. In the study in r²SCAN, the last electron at a charge of −1 and −2 is bound hardly more deeply, if at all, than one that traps itself in the perfect crystal, which gains perhaps 1.39 eV with its self-interaction avoided. So it may belong or pass to the host, and those charges may not be stable. HSE06 often makes so wide a gap too narrow, by a few tenths of an eV or, in the widest, by over 2 eV, so levels may lie further from one edge or both than is given, and one just inside the true gap may be missed."]}, "run_times": {"this_property": ["Our DFT code, r²SCAN single point (22 atoms, 48 k-points): 7 s on 4 vCPUs (AMD EPYC).", "Our DFT code, HSE06 single point with band energies (22 atoms, 32 k-points, bands at 1 k-point): 38 s on 16 vCPUs (AMD EPYC).", "Our DFT code, r²SCAN single point with band energies (22 atoms, 108 k-points, bands at 4 k-points): 11 s on 4 vCPUs (AMD EPYC).", "Our DFT code, r²SCAN DFPT Γ-point phonons, permittivity and Born charges with their ground state (22 atoms, 48 k-points, further k-points of its own for the field's response): 25 s on 16 vCPUs (AMD EPYC).", "pydefect, finite-size charge corrections, 17 runs: 2 s each on 4 vCPUs (AMD EPYC), summing to 34 s.", "Its runs, timed or not, include those on the perfect crystal, and the semilocal search for the defect's structures."]}}